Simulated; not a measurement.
{"formula": "Cs3Hg2F9", "space_group": "P-3m1", "property": "refractive index and optical absorption", "method": {"name": "r²SCAN by independent particles, moved to HSE06's gap, without excitons, local fields, phonons or spin–orbit coupling", "program": "dft", "known_error": "We have no test on magnets, and in our tests on 54 other crystals with direct gaps over 1.2 eV, it missed the refractive index measured below the gap by 3% on average."}, "notes": ["The onsets share the error of HSE06's gap. We have no test on such magnets, and in our tests on 44 magnetic insulators of 3d metals HSE06 missed the measured gap by 0.7 eV on average.", "The remaining notes are on the crystal's structure and ground state.", "r²SCAN can choose the wrong magnetic order, or give one to a crystal that really has none."], "caution": "Some of these results are doubtful; see the notes after them.", "values": {"refractive_index_at_long_wavelengths": 3.65, "electronic_permittivity": 13.3, "refractive_index_at_589_nm": 0.68, "refractive_index_at_589_nm_by_polarisation": {"across c": 0.48, "along c": 0.97}, "birefringence_at_long_wavelengths": 1.194, "birefringence_at_589_nm": 0.366, "abbe_number": null, "onset_of_direct_absorption_at_1_per_μm_eV": 0.47, "onset_above_band_gap_eV": 0.0, "onset_of_direct_absorption_at_10_per_μm_eV": 0.7, "direct_absorption_at_589_nm_per_μm": 16, "efficiency_of_an_ideal_solar_cell_0.5_μm_thick_by_direct_absorption_percent": 12.7}, "structure": {"cell": {"a": 6.381, "c": 8.063}, "sites": [["Cs", "1a", 0, 0, 0], ["Cs", "2d", "1/3", "2/3", 0.3657], ["Hg", "2d", "1/3", "2/3", 0.8455], ["F", "3e", 0.5, 0, 0], ["F", "6i", 0.1747, 0.8253, 0.6976]], "relaxed_in": "r²SCAN", "starting_structure": "a calculated one from the Alexandria database"}, "ground_state": {"method": "r²SCAN", "program": "dft", "energy_above_hull_meV_per_atom": 34, "magnetic_order": "antiferromagnetic"}, "notes_on_the_results": {"notes": ["Every transition is moved up by 0.27 eV, which makes the least direct gap 0.47 eV, as in HSE06. That is also its band gap.", "The transition across r²SCAN's least direct gap is weak: its Kane energy 2|p|²/m is 0.12 eV, as a mean over polarisations (0.15 across c and 0.05 along c). No transition at that point up to 3.0 eV higher has a mean Kane energy of 1 eV.", "Some polarisation reaches 1 per μm at 0.47 eV, and at 0.68 eV all of them do, a spread of 0.21 eV. By axis, it is first reached at 0.47 eV across c and 0.49 eV along c.", "Up to 7 eV, the mean ε₂, smoothed by 0.1 eV, has peaks of 23 at 0.8 eV, 0.89 at 2.1 eV, 0.28 at 3.1 eV and 0.72 at 4.0 eV.", "Light of 589 nm lies above the direct gap, so the index there is the real part of a complex one, which we haven't tested and which can change fast with the wavelength. The mean index rises by 0.4519 from 656 to 486 nm, for an Abbe number of -0.7, which doesn't count, since the crystal absorbs at or near those wavelengths.", "Sunlight (AM1.5G) offers 66.8 mA/cm² above the band gap of 0.47 eV, of which a film 500 nm thick on a mirror, with no reflection at its front, absorbs 64.1. With only the radiative loss of a perfect absorber with that gap, a film's efficiency would be 12.7%. That is as uncertain as the absorption near the edge.", "The shift exceeds the gap that it corrects, so the strength of the absorption near the edge is uncertain. Where that absorption is strong, the index is uncertain too, even at long wavelengths. In a magnet one shift for all transitions is crude, and those within an ion's own shell, which colour many such crystals, are missing. Its magnetic order, with its orbitals, has less symmetry than the given structure, and so adds to any difference between polarisations. Domains, or warmth, would average that part out. If p, d or f levels of Hg form a band edge, spin–orbit coupling mixes them, which can brighten a weak or forbidden transition, though not one that parity forbids, and can shrink the spread between polarisations.", "The order of its spins splits polarisations that the given structure makes alike, so the spread of the onsets is unsure, and the birefringence may owe something to that order.", "The remaining notes are on the crystal's structure and ground state.", "In its magnetic order, a distortion strains the crystal by up to 1.4% and shifts atoms by up to 0.02 Å, which is averaged out in the structure that is given.", "In r²SCAN, a gap as narrow as this crystal's is often half the real one, or less."]}, "run_times": {"this_property": ["HSE06 single point with band energies, 2 runs (28 atoms, 18 k-points, spin-polarised): 60 s (bands at 5 k-points) and 65 s (bands at 8 k-points) on 32 vCPUs (Intel Xeon).", "r²SCAN single point with independent-particle optics (28 atoms, 192 k-points, 239 bands, k·p interpolation between the k-points, spin-polarised): 2.8 min on 16 vCPUs (AMD EPYC).", "r²SCAN single point with independent-particle optics (28 atoms, 192 k-points, 1 k-point for the optics, 34 empty bands, spin-polarised): 3.0 min on 16 vCPUs (Intel Xeon).", "Together these used 2.7 vCPU-hours."]}}